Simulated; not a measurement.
{"material": "amorphous SiO₂/largely crystalline HfO₂ with an oxide layer of 75% Lu and 25% Sr", "family": "dipole layers between amorphous silica and largely crystalline hafnia", "design": {"dopant": "Lu", "codopant": "Sr", "share": 25}, "added_cations_1e14_per_cm2": {"Lu": 5.44, "Sr": 1.81}, "method": "Learned potentials made this structure. NEP89 quenched the two films, and PET-MAD relaxed them, and then, with every mass set to 25 u, melted the middle of the stack at 5000 K, held it at 3200 K for 4.5 ps, cooled it to 1400 K in 9 ps and then to 100 K, and relaxed it. r²SCAN at 500 eV (PAW, Γ point, dipole correction) then relaxed it for up to 12 steps, towards 0.12 eV/Å. Atoms tagged 0 stayed where the potentials put them, and those tagged 2 moved as one body. The undoped stacks' and crystalline oxides' values were calculated beforehand in the DFT code, with the same PAW files. A threshold shift is the vacuum step of a blank, which is the same stack with a layer of HfO₂, less this stack's.", "check_against_measurements": "This method missed its check: for six elements, differences between mean shifts were 0.32 V off, where 0.25 was allowed and predicting no change gives 0.44. That supports a large change's direction, and not its size. The other quantities are unchecked. No measured shift was compared for Lu. Measured with Sr alone, in other stacks: the most negative of five caps of unknown dose (Kirsch et al., Applied Physics Letters, 2008), whose shifts were 0.25 to 0.6 V in size (Sivasubramani et al., VLSI Symposium 2007).", "limits": "There is no silicon channel, gate metal or fixed charge, and the layer was put at the interface by hand. The potentials have no explicit long-range electrostatics. PET-MAD's energies favour large dipoles more than r²SCAN's do, so it probably exaggerates differences between layers. The slab's free faces can set its gap. The melt's height is fixed by an assumed volume for each oxide, which the added thickness mostly repeats.", "note": "This is one small glass. Its step scatters from glass to glass by 0.6 to 1.2 V, depending on the layer, so only the mean of many is a prediction. A state's shares are as the DFT code divides it among the atoms, and another division would give other shares.", "zero_of_the_shifts": "The blank only adds HfO₂ to HfO₂, which should shift nothing, yet its vacuum step lies 0.26 ± 0.05 V from that of the stack with no layer, for an unknown cause. So the zero of these shifts is unsure by about that much, and those from the blank were mostly more negative than the measured ones.", "threshold_shift_of_all_cells_V": {"mean": -0.418, "standard_error": 0.079, "cells": 126, "mean_from_the_stack_with_no_layer": -0.154}, "r2SCAN": {"vacuum_step_hafnia_less_silica_eV": 0.042, "slab_gap_eV": 3.634, "highest_filled_state_shares": {"O": 0.95, "Si": 0.0, "Hf": 0.04, "Lu": 0.0, "Sr": 0.0}, "lowest_empty_state_shares": {"O": 0.64, "Si": 0.06, "Hf": 0.16, "Lu": 0.12, "Sr": 0.03}, "threshold_shift_V": -0.926, "largest_force_left_eV_per_angstrom": 0.465, "dopants": {"Lu": {"effective_coordination_number": 5.19, "oxygen_bond_angstrom": 2.212, "share_of_its_oxygens_on_Si": 0.2, "share_of_its_oxygens_on_Hf": 0.8}, "Sr": {"effective_coordination_number": 5.83, "oxygen_bond_angstrom": 2.682, "share_of_its_oxygens_on_Si": 0.31, "share_of_its_oxygens_on_Hf": 0.69}}, "Si_O_Si_bridges": 45, "oxygens_on_one_Si": 6, "O_O_bonds": 0}, "structure_from_the_learned_potentials": {"cell_angstrom": [10.5, 10.5, 29.0], "elements": "O Si O O O O Si O O O Si O O Si O O Si Si Si O O Si O O O Si Si O Si O O O Si O O Si Si O O Si O Si O Si O O O O Si Si O O Si O O Si O O Si O O O O O O O Si O O O Si O O O Hf O O O O O Hf O O Hf O O Hf O O O Hf O O O Hf O O O Hf O Hf O O O O O O O O O O O Hf O O Hf Hf Hf O O Hf O O Hf Hf Hf Hf Hf Hf Hf O O O Hf Hf Hf O O O O O O Hf O O O Lu Lu Sr O Lu Lu Lu O O O O Sr Lu O O O O", "tags": "0100100010110011011101001011001101001001100010000001001000010111011011111122122211121122122121122121112221121222221121222221212221111111211112121111111111111111111", "positions_angstrom": [[7.891, 5.193, 6.328], [9.263, 1.49, 10.717], [6.822, 0.282, 8.058], [1.609, 0.13, 8.008], [0.562, 4.442, 11.708], [0.536, 1.276, 5.887], [8.693, 3.921, 6.992], [8.406, 7.182, 8.029], [3.386, 8.927, 12.314], [0.491, 7.145, 7.922], [8.442, 5.09, 9.863], [7.891, 1.723, 9.888], [2.058, 3.404, 5.378], [9.74, 7.282, 8.968], [9.655, 6.165, 10.085], [6.934, 8.909, 10.005], [4.563, 2.6, 8.267], [2.344, 8.007, 11.547], [2.102, 4.991, 11.599], [7.001, 5.726, 9.724], [5.439, 8.671, 7.761], [9.922, 8.999, 11.146], [3.94, 5.146, 5.24], [1.858, 6.798, 5.649], [2.471, 5.188, 9.982], [4.308, 0.776, 5.938], [5.836, 5.905, 10.844], [0.815, 8.638, 11.876], [6.03, 9.64, 8.912], [7.02, 7.79, 5.855], [6.801, 9.616, 12.596], [2.149, 1.111, 10.157], [7.302, 1.797, 8.324], [9.962, 8.77, 9.565], [4.41, 7.724, 5.494], [0.564, 7.515, 6.325], [7.129, 8.44, 11.553], [9.622, 7.086, 5.698], [4.414, 2.258, 5.189], [9.618, 4.007, 12.274], [9.421, 0.026, 11.452], [1.221, 1.483, 8.811], [6.127, 2.892, 8.364], [3.434, 6.524, 5.975], [5.542, 4.6, 11.661], [3.928, 3.719, 7.312], [5.436, 10.142, 5.581], [4.317, 1.161, 7.53], [8.194, 6.815, 6.449], [3.628, 3.622, 5.723], [8.135, 2.38, 7.04], [2.214, 6.511, 12.239], [0.884, 2.815, 6.307], [3.536, 6.479, 7.585], [10.292, 1.673, 9.492], [1.424, 10.497, 6.387], [8.848, 4.271, 8.553], [2.868, 0.084, 5.65], [5.616, 8.594, 6.144], [8.435, 4.252, 11.212], [0.703, 9.109, 6.068], [6.297, 7.111, 11.859], [2.876, 3.928, 12.53], [4.813, 10.43, 9.855], [10.112, 3.799, 6.219], [4.097, 2.542, 9.781], [3.235, 6.466, 9.231], [1.507, 2.741, 7.824], [4.677, 6.518, 9.921], [8.716, 8.104, 11.724], [3.777, 1.096, 10.459], [2.488, 7.785, 9.919], [8.802, 8.136, 14.286], [4.287, 2.731, 19.15], [10.087, 0.499, 22.281], [8.339, 9.882, 21.994], [0.179, 10.288, 14.257], [6.587, 9.56, 23.806], [8.338, 7.159, 21.802], [8.335, 1.909, 21.795], [6.177, 4.928, 16.269], [1.767, 3.388, 18.265], [0.829, 6.842, 18.42], [4.836, 8.413, 23.383], [9.845, 5.621, 20.265], [6.514, 5.558, 14.456], [1.336, 8.415, 23.387], [1.336, 4.636, 21.997], [2.9, 0.527, 20.187], [4.836, 9.883, 21.992], [8.336, 3.16, 23.381], [4.262, 9.488, 18.397], [8.337, 4.634, 21.995], [2.31, 9.066, 15.772], [8.596, 3.954, 19.795], [3.088, 1.868, 23.75], [3.091, 7.119, 23.759], [2.989, 1.145, 15.295], [6.586, 5.748, 22.286], [10.49, 3.168, 20.031], [0.855, 0.366, 16.23], [10.245, 0.352, 20.217], [4.834, 4.635, 21.995], [6.583, 7.12, 23.754], [6.586, 1.868, 23.748], [4.704, 5.032, 17.662], [2.959, 5.542, 20.059], [4.833, 7.16, 21.799], [3.933, 1.306, 12.057], [4.834, 1.909, 21.795], [10.083, 1.866, 23.754], [1.336, 9.884, 21.994], [3.086, 0.499, 22.28], [1.333, 7.162, 21.804], [10.226, 1.011, 17.867], [8.563, 0.221, 19.191], [8.338, 8.412, 23.385], [4.718, 4.569, 19.577], [3.085, 9.561, 23.807], [1.333, 1.911, 21.797], [4.835, 3.16, 23.38], [10.088, 9.559, 23.81], [10.084, 7.117, 23.763], [0.955, 4.981, 19.263], [10.086, 5.75, 22.288], [4.77, 0.723, 19.334], [1.335, 3.162, 23.383], [6.588, 0.497, 22.279], [3.085, 5.75, 22.287], [8.442, 6.243, 14.702], [8.649, 8.861, 18.552], [9.534, 4.583, 18.05], [6.615, 0.358, 20.028], [6.279, 1.62, 15.637], [9.594, 7.357, 17.532], [3.821, 10.092, 16.507], [6.586, 4.308, 23.808], [6.661, 4.859, 20.003], [5.047, 1.268, 17.283], [7.774, 6.306, 16.642], [10.228, 6.468, 15.705], [10.086, 4.307, 23.811], [1.191, 1.638, 19.436], [3.084, 4.308, 23.81], [10.358, 8.976, 16.583], [8.113, 0.854, 15.692], [9.313, 2.767, 16.864], [4.867, 3.391, 13.136], [2.364, 8.327, 19.732], [6.06, 1.645, 13.676], [0.604, 8.184, 14.766], [8.55, 10.194, 14.003], [4.865, 10.238, 13.216], [2.31, 0.806, 17.69], [9.645, 2.333, 12.096], [5.398, 10.072, 15.274], [4.842, 3.441, 15.392], [1.56, 1.788, 13.31], [3.359, 2.729, 16.942], [8.147, 2.258, 18.746], [7.306, 3.331, 16.287], [9.276, 4.639, 13.685], [0.443, 2.203, 15.563]]}, "structure_after_r2SCAN": {"cell_angstrom": [10.5, 10.5, 29.0], "elements": "O Si O O O O Si O O O Si O O Si O O Si Si Si O O Si O O O Si Si O Si O O O Si O O Si Si O O Si O Si O Si O O O O Si Si O O Si O O Si O O Si O O O O O O O Si O O O Si O O O Hf O O O O O Hf O O Hf O O Hf O O O Hf O O O Hf O O O Hf O Hf O O O O O O O O O O O Hf O O Hf Hf Hf O O Hf O O Hf Hf Hf Hf Hf Hf Hf O O O Hf Hf Hf O O O O O O Hf O O O Lu Lu Sr O Lu Lu Lu O O O O Sr Lu O O O O", "tags": "0100100010110011011101001011001101001001100010000001001000010111011011111122122211121122122121122121112221121222221121222221212221111111211112121111111111111111111", "positions_angstrom": [[7.891, 5.193, 6.328], [9.287, 1.456, 10.61], [6.822, 0.282, 8.058], [1.609, 0.13, 8.008], [0.523, 4.592, 11.746], [0.536, 1.276, 5.887], [8.693, 3.921, 6.992], [8.406, 7.182, 8.029], [3.363, 8.927, 12.173], [0.491, 7.145, 7.922], [8.413, 5.08, 9.857], [7.87, 1.734, 9.888], [2.058, 3.404, 5.378], [9.74, 7.282, 8.968], [9.597, 6.184, 10.096], [6.926, 8.86, 9.982], [4.563, 2.6, 8.267], [2.316, 7.962, 11.494], [2.116, 4.959, 11.629], [6.947, 5.638, 9.656], [5.439, 8.671, 7.761], [9.912, 9.005, 11.141], [3.94, 5.146, 5.24], [1.858, 6.798, 5.649], [2.494, 5.14, 10.005], [4.308, 0.776, 5.938], [5.805, 5.829, 10.8], [0.798, 8.574, 11.83], [6.03, 9.64, 8.912], [7.02, 7.79, 5.855], [6.664, 9.527, 12.565], [2.099, 1.113, 10.168], [7.302, 1.797, 8.324], [9.933, 8.761, 9.559], [4.41, 7.724, 5.494], [0.564, 7.515, 6.325], [7.087, 8.385, 11.529], [9.622, 7.086, 5.698], [4.414, 2.258, 5.189], [9.643, 3.92, 12.216], [9.487, 0.038, 11.351], [1.221, 1.483, 8.811], [6.127, 2.892, 8.364], [3.434, 6.524, 5.975], [5.445, 4.509, 11.563], [3.928, 3.719, 7.312], [5.436, 10.142, 5.581], [4.317, 1.161, 7.53], [8.194, 6.815, 6.449], [3.628, 3.622, 5.723], [8.135, 2.38, 7.04], [2.246, 6.494, 12.25], [0.884, 2.815, 6.307], [3.536, 6.479, 7.585], [10.224, 1.616, 9.316], [1.424, 10.497, 6.387], [8.848, 4.271, 8.553], [2.868, 0.084, 5.65], [5.616, 8.594, 6.144], [8.426, 4.257, 11.219], [0.703, 9.109, 6.068], [6.374, 6.982, 11.825], [2.839, 3.88, 12.574], [4.803, 10.419, 9.827], [10.112, 3.799, 6.219], [4.054, 2.518, 9.758], [3.226, 6.426, 9.231], [1.507, 2.741, 7.824], [4.661, 6.552, 9.93], [8.695, 8.185, 11.788], [3.749, 1.073, 10.44], [2.424, 7.723, 9.871], [8.456, 7.549, 14.257], [4.02, 2.187, 18.941], [9.798, -0.302, 22.119], [8.051, 9.082, 21.832], [-0.17, 9.758, 14.233], [6.299, 8.76, 23.643], [8.05, 6.358, 21.64], [8.046, 1.108, 21.632], [5.913, 4.514, 16.339], [1.484, 2.697, 18.187], [0.604, 6.219, 18.346], [4.548, 7.612, 23.221], [9.541, 4.937, 20.11], [6.209, 4.985, 14.408], [1.047, 7.614, 23.224], [1.047, 3.836, 21.834], [2.625, -0.17, 19.995], [4.548, 9.083, 21.829], [8.047, 2.359, 23.218], [4.115, 8.887, 18.185], [8.049, 3.833, 21.832], [2.145, 8.577, 15.534], [8.319, 3.291, 19.639], [2.799, 1.067, 23.588], [2.802, 6.318, 23.597], [3.216, 0.558, 14.881], [6.298, 4.947, 22.123], [10.196, 2.485, 19.941], [0.659, -0.298, 16.156], [9.961, -0.353, 20.058], [4.546, 3.835, 21.833], [6.295, 6.319, 23.591], [6.297, 1.067, 23.586], [4.55, 4.854, 17.726], [2.659, 4.858, 19.937], [4.544, 6.36, 21.637], [3.869, 1.277, 12.019], [4.546, 1.109, 21.632], [9.794, 1.066, 23.591], [1.047, 9.084, 21.831], [2.797, -0.302, 22.117], [1.044, 6.362, 21.642], [10.075, 0.399, 17.741], [8.251, -0.392, 19.074], [8.049, 7.612, 23.223], [4.456, 3.989, 19.47], [2.796, 8.76, 23.644], [1.044, 1.111, 21.634], [4.546, 2.359, 23.218], [9.8, 8.758, 23.647], [9.795, 6.316, 23.6], [0.668, 4.316, 19.144], [9.797, 4.949, 22.126], [4.486, 0.152, 19.181], [1.046, 2.362, 23.22], [6.3, -0.304, 22.116], [2.796, 4.95, 22.125], [8.184, 5.696, 14.69], [8.361, 8.306, 18.317], [9.347, 3.953, 17.91], [6.315, -0.306, 19.875], [6.087, 1.306, 15.673], [9.389, 6.771, 17.45], [3.778, 9.503, 16.302], [6.297, 3.508, 23.646], [6.413, 4.172, 19.898], [4.795, 0.715, 17.164], [7.55, 5.827, 16.606], [10.009, 5.948, 15.614], [9.797, 3.507, 23.648], [0.898, 0.979, 19.363], [2.796, 3.508, 23.648], [10.205, 8.369, 16.492], [7.96, 0.553, 15.717], [9.197, 2.169, 16.717], [4.888, 3.421, 13.24], [2.314, 7.531, 19.596], [5.932, 1.554, 13.733], [0.407, 7.634, 14.624], [8.172, 9.605, 14.203], [4.688, 10.22, 13.254], [2.216, 0.143, 17.4], [9.815, 2.315, 11.899], [5.506, 9.624, 15.193], [4.576, 3.083, 15.539], [1.496, 1.347, 13.22], [2.956, 2.081, 16.714], [7.93, 1.601, 18.56], [7.112, 2.959, 16.359], [9.177, 4.2, 13.711], [0.599, 1.666, 15.556]]}, "run_times": ["melt and quench of 2 cells with the learned potential PET-MAD, 64 runs (163 atoms): 2,035 to 5,457 s each on 4 vCPUs (AMD EPYC, Intel Xeon).", "r²SCAN relaxation, 127 runs (163 atoms): 138 to 1,285 s each on 16 vCPUs (AMD EPYC, Intel Xeon).", "HSE06 single point, 4 runs (163 atoms): 678 to 1,212 s each on 16 vCPUs (Intel Xeon)."]}